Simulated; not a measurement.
{"formula": "FeP4O12", "space_group": "P2_1", "property": "refractive index and optical absorption", "method": {"name": "r²SCAN+U by independent particles, moved to HSE06's gap, without excitons, local fields, phonons or spin–orbit coupling", "program": "dft", "known_error": "We have no test on magnets, and in our tests on 54 other crystals with direct gaps over 1.2 eV, it missed the refractive index measured below the gap by 3% on average."}, "notes": ["The onsets share the error of HSE06's gap. In our tests on 44 magnetic insulators of 3d metals, HSE06 missed the measured gap, mostly an edge of absorption, by 0.7 eV on average, and was usually too wide.", "The remaining notes are on the crystal's structure and ground state.", "In our tests on oxides, the gap in r²SCAN with a U missed measured ones by 0.5 eV on average, and was about as often too wide as too narrow.", "r²SCAN+U can choose the wrong magnetic order, or give one to a crystal that really has none."], "caution": "Some of these results are doubtful; see the notes after them.", "structure": {"cell": {"a": 5.271, "b": 13.12, "c": 7.225, "beta": 100.01}, "sites": [["Fe", "2a", 0.0057, -0.0028, 0.01], ["P", "2a", 0.3271, 0.5938, 0.3756], ["P", "2a", 0.3802, 0.9298, 0.3917], ["P", "2a", 0.4784, 0.3639, 0.9641], ["P", "2a", 0.4839, 0.1362, 0.9673], ["O", "2a", 0.1212, 0.5267, 0.2703], ["O", "2a", 0.1263, 0.9586, 0.2757], ["O", "2a", 0.2084, 0.6927, 0.428], ["O", "2a", 0.2216, 0.3739, 1.022], ["O", "2a", 0.2255, 0.1246, 1.0214], ["O", "2a", 0.2947, 0.5754, 0.9319], ["O", "2a", 0.3027, 0.9266, 0.938], ["O", "2a", 0.3959, 0.865, 0.5616], ["O", "2a", 0.4239, 0.7503, 0.0111], ["O", "2a", 0.4771, 0.5382, 0.553], ["O", "2a", 0.4401, 0.3811, 0.7424], ["O", "2a", 0.4526, 0.1164, 0.7443]], "relaxed_in": "r²SCAN+U (U = 2.5 eV on Fe)", "starting_structure": "a calculated one from the Materials Project"}, "values": {"refractive_index_at_long_wavelengths": 1.9, "electronic_permittivity": 3.67, "refractive_index_at_589_nm": 1.35, "refractive_index_at_589_nm_by_polarisation": {"along b": 0.82, "at 30° from c": 1.6, "at 20° from a": 1.64}, "birefringence_at_long_wavelengths": 0.658, "birefringence_at_589_nm": 0.819, "abbe_number": null, "onset_of_direct_absorption_at_1_per_μm_eV": 1.42, "onset_above_band_gap_eV": 0.02, "onset_of_direct_absorption_at_10_per_μm_eV": 1.43, "direct_absorption_at_589_nm_per_μm": 5.6, "efficiency_of_an_ideal_solar_cell_0.5_μm_thick_by_direct_absorption_percent": 32.3}, "ground_state": {"method": "r²SCAN+U", "program": "dft", "energy_above_hull_meV_per_atom": 93, "magnetic_order": "antiferromagnetic"}, "notes_on_the_results": {"notes": ["Every transition is moved up by 0.72 eV, which makes the least direct gap 1.42 eV, as in HSE06. That is also its band gap, to within 0.02 eV.", "The transition across r²SCAN+U's least direct gap is weak: its Kane energy 2|p|²/m is 0.15 eV, as a mean over polarisations. No transition at that point up to 3.0 eV higher has a mean Kane energy of 1 eV. But absorption is strong just above that gap, so the transition across the least direct gap doesn't describe the edge.", "The polarisations' onsets lie close together: their spread, from where one reaches 1 per μm to where all do, is 0.06 eV.", "Up to 8 eV, the mean ε₂, smoothed by 0.1 eV, has peaks of 7.6 at 1.5 eV, 0.52 at 2.2 eV, 1.1 at 4.9 eV and 1.1 at 5.6 eV.", "Light of 589 nm lies above the direct gap, so the index there is the real part of a complex one, which we haven't tested and which can change fast with the wavelength. The mean index rises by 0.4455 from 656 to 486 nm, for an Abbe number of 0.8, which doesn't count, since the crystal absorbs at or near those wavelengths.", "The mean indices, the absorption, its onsets and the efficiency are from n and k averaged over the three principal polarisations, whose permittivities are the eigenvalues of the complex tensor. The electronic permittivity is the mean of those eigenvalues in the static limit, and so needn't be the mean index squared. At 589 nm the three polarisations have indices of 0.82, 1.60 and 1.64, and coefficients 4πk/λ of 11, 3.5 and 2.8 per μm. Where the polarisations differ much, a real film or powder can be far from their mean, depending on its grains' size and orientation.", "Sunlight (AM1.5G) offers 32.6 mA/cm² above the band gap of 1.41 eV, of which a film 500 nm thick on a mirror, with no reflection at its front, absorbs 31.6. With only the radiative loss of a perfect absorber with that gap, a film's efficiency would be 32.3%. That is as uncertain as the absorption near the edge.", "The shift exceeds the gap that it corrects, so the strength of the absorption near the edge is uncertain. Where that absorption is strong, the index is uncertain too, even at long wavelengths. In a magnet one shift for all transitions is crude, and those within an ion's own shell, which colour many such crystals, are missing.", "The remaining notes are on the crystal's structure and ground state.", "The crystal's relaxation moved far from the starting structure."]}, "run_times": {"this_property": ["HSE06 single point with band energies (68 atoms, 6 k-points, bands at 6 k-points, spin-polarised): 3.4 min on 32 vCPUs (Intel Xeon).", "r²SCAN+U single point with independent-particle optics (68 atoms, 40 k-points, 443 bands, k·p interpolation between the k-points, spin-polarised): 12 min on 16 vCPUs (Intel Xeon).", "r²SCAN+U single point with independent-particle optics (68 atoms, 40 k-points, 1 k-point for the optics, 107 empty bands, spin-polarised): 3.5 min on 16 vCPUs (Intel Xeon).", "Together these used 5.9 vCPU-hours."]}}